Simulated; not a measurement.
{"molecule": "SiH2(SMe2)", "what": "The cross section and rate for the ionisation of (dimethyl sulfide)dihydridosilicon by electrons, with its polarisability, in the gas", "formula": "C2H8SSi", "ligands": {"SMe2": "dimethyl sulfide"}, "about": "Each species is calculated as one molecule in vacuum, in its lowest form found. Molecules are chosen to fill series, and some have never been made.", "series": ["The ions of MH2(SMe2), in the gas", "The ions of SiH2L (L neutral), in the gas"], "method": {"structure": "The lowest form found of the neutral, a singlet, from starts that the learned potential OrbMol-v2 proposed. It was relaxed in ωB97X-D3(BJ), in PySCF.", "cross_section": "The binary-encounter-Bethe (BEB) model of Kim and Rudd (Phys. Rev. A 50, 3954), a formula with no fitted constant, on the binding and kinetic energies of Hartree–Fock orbitals from PySCF 2.15.1. Those are in def2-TZVP. The level with the largest share (96%) of the orbital that ωB97X-D3(BJ)'s ion lacks is moved to ωB97M-V's vertical ionisation energy, as is any that lies above that, and the others keep Hartree–Fock's energies, which are often too deep. The rates depend strongly on those levels, so they're rougher than the peak. It's the total over all the ions that a collision gives, but leaves out excitation followed by autoionisation. Orbitals of like energies are listed together. Atoms beyond Ne have that basis uncontracted, and SBKJC core potentials, after Huo and Kim (Chem. Phys. Lett. 319, 576). Ionisation from those cores is left out.", "on_G₀W₀'s_levels": "The same sum, on ωB97X-D3(BJ)'s orbitals in that basis, with their binding energies from PySCF's G₀W₀ (density-fitted, by analytic continuation), and with no level moved. Each estimates a band of the photoelectron spectrum, without spin–orbit coupling, though beyond about 20 eV a real band often breaks up into satellites. Levels that DFT puts deeper than 40 eV only keep DFT's energies, and are marked so. A level's make-up is Löwdin's, in the free atoms' orbitals.", "dipole_and_polarisability": "ωB97M-V without its VV10 term, in PySCF, with all electrons in x2c-TZVPPall and diffuse functions. The polarisability is the electronic part alone, from the dipole in small static fields."}, "checks_against_measurements": ["On 13 measured peak cross sections of main-group molecules (etchants, CO2 and halides of Si, Ga, Ge and Sn), BEB on Hartree–Fock's levels is off by a mean of 1.54 Å² (20.6%), and it misses the limits that were set beforehand (20% in values, 50% in their differences, and 85% of those with the right sign). Its mean signed error is -9.8%, and its largest is 3.71 Å². Its differences between related molecules are 38% off, and 10 of the 11 that are clearly not zero have the right sign. On those 13, BEB on G₀W₀'s levels is off by 22.7%, and misses the limits too. On 7 more (alcohols, oxides of nitrogen and C2H2), which are too few to judge, the two are off by 12.5% and 20.6%, or 16.1% and 19.5% with a rough value for SiMe4.", "The rates, and the cross sections away from the peak, aren't checked.", "On 240 measured photoelectron bands up to 20 eV, of 50 small closed-shell molecules with no metal (matched in order), G₀W₀ is off by a mean of 0.24 eV (1.6%) and at most 1.0 eV, which passes the limit of 3% that was set beforehand. On 58 measured first bands of closed shells, many with heavy atoms, G₀W₀ is off by a mean of 0.15 eV (1.3%) and at most 0.5 eV, which passes the limit of 3% that was set beforehand. Radicals' aren't checked.", "On 16 measured polarisabilities (of hydrides, halides, three metallocenes and OsO4), ωB97M-V is off by a mean of 0.31 Å³ (3.6%), which passes the limit of 6% that was set beforehand, as do its trends. It had no case like this one, so this counts as unchecked."], "vertical_ionisation_energy_eV": {"ωB97M-V": 7.63, "PBE0-D3(BJ)": 7.48, "r²SCAN-D4": 7.43, "B2GP-PLYP-D3(BJ)": 7.5, "CCSD(T)": 7.64}, "Hartree–Fock_orbitals_[binding_eV,kinetic_eV,electrons]": [[7.6, 11.8, 2, "moved to the ionisation energy"], [11.0, 19.9, 2], [11.5, 16.9, 2], [13.3, 22.6, 2], [14.6, 29.1, 2], [16.3, 27.3, 2], [16.6, 21.6, 2], [16.8, 25.0, 2], [17.4, 23.9, 2], [18.5, 15.2, 2], [23.4, 24.9, 2], [26.9, 34.2, 2], [30.4, 21.2, 2], [306.9, 435.9, 4]], "BEB_cross_section_Å²": {"8 eV": 0.157, "10 eV": 1.02, "12 eV": 1.96, "15 eV": 3.69, "20 eV": 6.71, "30 eV": 10.9, "50 eV": 13.8, "70 eV": 13.9, "100 eV": 13.1, "200 eV": 9.83, "500 eV": 5.54, "1000 eV": 3.3}, "its_peak": {"eV": 62, "Å²": 14.0}, "BEB_rate_coefficient_for_Maxwellian_electrons_m³_per_s": {"kT = 2 eV": {"value": 1.1e-15, "with_the_methods'_highest_and_lowest_ionisation_energies": [1.1e-15, 1.3e-15]}, "kT = 3 eV": {"value": 6e-15, "with_the_methods'_highest_and_lowest_ionisation_energies": [6e-15, 6.5e-15]}, "kT = 5 eV": {"value": 2.8e-14, "with_the_methods'_highest_and_lowest_ionisation_energies": [2.8e-14, 3e-14]}, "kT = 10 eV": {"value": 1.2e-13, "with_the_methods'_highest_and_lowest_ionisation_energies": [1.2e-13, 1.2e-13]}}, "on_G₀W₀'s_levels": {"G₀W₀_levels_[binding_eV,kinetic_eV,electrons,make-up]": [[7.7, 12.5, 2, "63% Si 3p, 23% Si 3s"], [10.4, 19.5, 2, "51% S 3p, 30% H 1s"], [10.9, 17.6, 2, "46% H 1s, 29% Si 3p"], [12.6, 23.2, 2, "40% S 3p, 20% C 2p"], [13.8, 29.9, 2, "55% C 2p, 23% H 1s"], [15.3, 27.8, 2, "60% C 2p, 36% H 1s"], [15.4, 21.8, 2, "40% C 2p, 37% H 1s"], [15.7, 25.6, 2, "52% C 2p, 26% H 1s"], [16.2, 24.0, 2, "56% C 2p, 28% H 1s"], [16.8, 15.0, 2, "25% H 1s, 24% Si 3s"], [20.9, 26.1, 2, "26% S 3s, 25% H 1s"], [23.8, 35.1, 2, "52% C 2s, 34% H 1s"], [26.2, 20.8, 2, "39% S 3s, 30% C 2s"], [280.8, 435.5, 4, "99% C 1s", "DFT's"]], "BEB_cross_section_Å²": {"8 eV": 0.124, "10 eV": 0.955, "12 eV": 2.07, "15 eV": 4.0, "20 eV": 7.55, "30 eV": 12.2, "50 eV": 15.1, "70 eV": 15.2, "100 eV": 14.2, "200 eV": 10.6, "500 eV": 5.95, "1000 eV": 3.54}, "its_peak": {"eV": 60, "Å²": 15.4}, "BEB_rate_coefficient_for_Maxwellian_electrons_m³_per_s": {"kT = 2 eV": 1.1e-15, "kT = 3 eV": 6.3e-15, "kT = 5 eV": 3.1e-14, "kT = 10 eV": 1.3e-13}, "agreement": "Its first level, at 7.69 eV, is 1% above ωB97M-V's vertical ionisation energy. Its peak is 10% above that on Hartree–Fock's levels, and its rate at kT = 3 eV is 6% above theirs."}, "in_ωB97M-V": {"dipole_moment_D": 4.66, "mean_polarisability_Å³": 13.2}, "atoms_in_ωB97X-D3(BJ)_Å": "Si 0.000 0.000 0.000; H 1.373 0.230 -0.622; H -0.772 0.303 -1.273; C 0.795 3.131 -0.813; S -0.109 2.250 0.464; C 1.060 2.375 1.819; H 0.888 4.186 -0.549; H 1.772 2.667 -0.946; H 0.219 3.027 -1.732; H 2.005 1.914 1.530; H 0.632 1.831 2.660; H 1.206 3.422 2.087", "run_times": ["ωB97X-D3(BJ) relaxations of a neutral species, with its vibrations, and its single points in four functionals and with spin–orbit coupling, and its ions at that structure, its Hartree–Fock orbitals and its dipole in small fields, in PySCF (12 atoms): 364 s on 4 vCPUs (Intel Xeon).", "ωB97X-D3(BJ) single points of a neutral and its cation, with the neutral's Hartree–Fock orbitals and G0W0 levels, in PySCF (12 atoms): 59 s on 4 vCPUs (AMD EPYC)."]}